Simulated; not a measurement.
{"formula": "BaMg2F6", "space_group": "P4/mmm", "property": "surface energy and band edges", "of": {"face": "(1 1 2)", "termination": "Mg, with 2 F at 0.93 Å beneath it as cut"}, "method": {"name": "r²SCAN on a slab, with HSE06 for the band edges that are marked so", "program": "dft", "known_error": "In our tests on ten faces, ionisation energies were on average 0.4 eV off in HSE06 and 0.8 in r²SCAN, and up to 1.1 and 1.7 too low (MgO), and seven faces' affinities 0.3 and 0.4 eV off on average, and up to 0.9 and 1.2; the surface energy is untested."}, "notes": ["The band edges are the crystal's own, and leave out the face's states in the gap.", "The cut breaks 10.7 Ba–F (2.74 to 2.79 Å) and 10.7 Mg–F (2.02 to 2.30 Å) bonds per nm², for the two new faces together.", "The slab is bare and stoichiometric. A learned potential (PET-OMat) chose its cut and starting positions, from which r²SCAN relaxed it, with its middle held. A reconstruction may have been missed.", "The remaining notes are on the crystal's structure and ground state.", "The gap of a halide in r²SCAN is typically 25 to 35% too narrow, by our tests."], "caution": "Some of these results are doubtful; see the notes after them.", "structure": {"cell": {"a": 3.951, "c": 8.314}, "sites": [["Ba", "1a", 0, 0, 0], ["Mg", "2h", 0.5, 0.5, 0.2761], ["F", "1c", 0.5, 0.5, 0], ["F", "1d", 0.5, 0.5, 0.5], ["F", "4i", 0, 0.5, 0.2277]], "relaxed_in": "r²SCAN", "starting_structure": "a calculated one, made by putting other elements into a structure from the Materials Project or the Crystallography Open Database and relaxing it with the learned potential PET-OMat", "slab": {"atoms": 72, "thickness_A": 18.5, "surface_cell": {"a": 5.59, "b": 10.02, "gamma": 90.0}}}, "values": {"surface_energy_J_per_m2": 0.62, "ionisation_energy_eV": 8.52, "electron_affinity_eV": 0.45, "ionisation_energy_hse06_eV": 9.63, "electron_affinity_hse06_eV": 0.24, "gap_at_face_eV": 6.91, "filled_surface_states_above_valence_top_eV": 0.74, "empty_surface_states_below_conduction_bottom_eV": 0.41, "tensile_surface_stress_averaged_over_directions_N_per_m": -0.6, "outer_atoms_move_out_from_slab_middle_A": {"Mg": -1.98}}, "ground_state": {"method": "r²SCAN", "program": "dft", "energy_above_hull_meV_per_atom": 44, "magnetic_order": "none"}, "notes_on_the_results": {"notes": ["Relaxing forms new Mg–F bonds of 2.00 Å in place of severed ones.", "It moves Mg atoms by up to 2.1 Å, so the values are of a face that has rearranged, and may no longer end as it was cut.", "The lowest of the face's empty states lies only 0.87 eV under the vacuum level, and so may reach well outside the face.", "The gap is wider than any in our tests, so the band edges may be off by more than in those."]}, "run_times": {"this_property": ["The learned potential PET-OMat, first guess at the structure, which DFT may not use (9 atoms): 10 s on 4 vCPUs (AMD EPYC).", "The learned potential PET-OMat, screening and relaxations of candidate slabs, 3 runs (at most 128 atoms): from 74 s (1 face) to 6.6 min (12 faces) on 16 vCPUs (AMD EPYC), summing to 10 min.", "r²SCAN relaxation in a fixed cell, 3 runs (cell with vacuum): from 48 s (54 atoms, 5 k-points, 4 steps) to 4.2 min (54 atoms, 6 k-points, 5 steps) on 4 vCPUs, summing to 5.9 min.", "r²SCAN single point, 6 runs: from 7 s (18 atoms, 63 k-points) to 89 s (54 atoms, 12 k-points, cell with vacuum) on 4 vCPUs, summing to 3.6 min.", "r²SCAN relaxation in a fixed cell, 5 runs (cell with vacuum): from 17 s (27 atoms, 10 k-points, 5 steps) to 49 s (90 atoms, 6 k-points, 6 steps) on 16 vCPUs, summing to 2.4 min.", "r²SCAN single point, 7 runs (cell with vacuum): from 8 s (54 atoms, 4 k-points) to 74 s (90 atoms, 12 k-points) on 16 vCPUs, summing to 4.0 min.", "r²SCAN single point, 4 runs: from 9 s (9 atoms, 126 k-points) to 31 s (54 atoms, 4 k-points, cell with vacuum) on 4 vCPUs, summing to 95 s.", "r²SCAN single point with band energies, 4 runs (cell with vacuum): from 22 s (45 atoms, 18 k-points, bands at 26 k-points) to 3.5 min (90 atoms, 12 k-points, bands at 21 k-points) on 16 vCPUs, summing to 7.2 min.", "r²SCAN single point with band energies, 2 runs (9 atoms, bands at 1 k-point): 6 s (75 k-points) and 6 s (64 k-points) on 4 vCPUs (Intel Xeon).", "HSE06 single point with band energies (9 atoms, 75 k-points, bands at 2 k-points): 5 s on 16 vCPUs (AMD EPYC).", "HSE06 single point, 4 runs (cell with vacuum): from 39 s (27 atoms, 8 k-points) to 2.2 min (45 atoms, 6 k-points) on 16 vCPUs (Intel Xeon), summing to 6.2 min.", "Together these used 8.8 vCPU-hours.", "These runs were for 4 cuts of its faces together."]}}